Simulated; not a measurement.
{"formula": "Hf4AlSi4", "space_group": "C2/m", "property": "electric field gradients and quadrupole couplings", "method": {"name": "r²SCAN", "program": "dft", "known_error": "In our tests on 74 crystals, 83 quadrupole couplings of various elements lay typically 10% from the measured ones, and within 25% four times in five, though small ones can be far off."}, "notes": ["The gradients are for atoms at rest. Vzz is the tensor's principal value of largest size. A coupling is the size of eQVzz/h, for the isotope's tabulated quadrupole moment Q (Stone, IAEA, INDC(NDS)-0833, 2021). A site's number counts its element's sites in the structure's order.", "Spin–orbit coupling is left out, which can move the gradients at and beside Hf. In our tests it moved some heavy elements' by next to nothing, and Bi's in Bi₂Se₃ by over half."], "caution": "Some of these results are doubtful; see the notes after them.", "values": {"sites": {"Hf1": {"Vzz_1e21_V_per_m2": -9.4, "asymmetry": 0.36, "isotope": "177Hf", "quadrupole_coupling_size_MHz": 766, "highest_NQR_line_MHz": 162}, "Hf2": {"Vzz_1e21_V_per_m2": -4.51, "asymmetry": 0.82, "isotope": "177Hf", "quadrupole_coupling_size_MHz": 367, "highest_NQR_line_MHz": 73.1}, "Al": {"Vzz_1e21_V_per_m2": 1.83, "asymmetry": 0.53, "Vzz_axis": "at 49° to its shortest bond (to Si)", "isotope": "27Al", "quadrupole_coupling_size_MHz": 6.5, "highest_NQR_line_MHz": 1.86}, "Si1": {"Vzz_1e21_V_per_m2": -1.37, "asymmetry": 0.71}, "Si2": {"Vzz_1e21_V_per_m2": 3.12, "asymmetry": 0.45}}}, "structure": {"cell": {"a": 9.677, "b": 3.775, "c": 8.878, "beta": 111.68}, "sites": [["Hf", "4i", 0.1067, 0, 0.387], ["Hf", "4i", 0.2524, 0, 0.8422], ["Al", "2a", 0, 0, 0], ["Si", "4i", 0.3819, 0, 0.3891], ["Si", "4i", 0.4566, 0, 0.1606]], "relaxed_in": "r²SCAN", "starting_structure": "a guess, made by putting other elements into another crystal's structure, and relaxing or resizing it with learned potentials"}, "ground_state": {"method": "r²SCAN", "program": "dft", "energy_above_hull_meV_per_atom": 5, "magnetic_order": "none"}, "notes_on_the_results": {"notes": ["By Löwdin's projections, Al's p orbital along the axis of Vzz holds 0.67 electrons, and the two across it 0.80 each on average. These counts move charge from anions to cations, so they compare only between sites with like neighbours, and to about 0.03 electron. In our tests an imbalance of under 0.2 electron followed the gradient poorly.", "At Hf1, Hf2, Si1 and Si2, a coarser mesh of k-points may change the gradient by up to a quarter, or by 0.04 × 10²¹ V/m² where it is small.", "Where the asymmetry is near 1, Vzz's sign and axis say little."]}, "run_times": {"this_property": ["r²SCAN single point with electric field gradients, 2 runs (9 atoms): 18 s (1,296 k-points) and 30 s (2,904 k-points) on 16 vCPUs (AMD EPYC).", "r²SCAN single point (9 atoms, 675 k-points): 14 s on 16 vCPUs (AMD EPYC).", "Together these used 17 vCPU-minutes."]}}